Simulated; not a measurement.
{"formula": "HfTa5Mo6", "space_group": "Immm", "property": "orbital make-up of the electronic states", "method": {"name": "r²SCAN, with Löwdin's projections of the states", "program": "our DFT code", "known_error": "In our tests on 61 crystals, our DFT code and VASP agreed within 0.05 eV on a centre and 1 point on a share nine times in ten, but another choice of orbitals often changes a share by 10 to 60% of itself, and typically moves a centre by 0.1 eV, or by 0.3 for an early metal's d and 0.7 for a metal's p."}, "notes": ["Our DFT code projects the states on free atoms' orbitals, made orthogonal by Löwdin's method, and our own script averages over energy, so counts and shares are approximate.", "A shell's centre is the mean energy of the middle 80% of its filled states, over all its element's atoms, and its marks are the means around their 10% and 90% points. Its count includes its share of the bonds, so a formally empty shell has one too.", "Energies are from the Fermi level, and states are counted down to −17 eV. A shell may have gaps between its marks, so its centre is a mean and needn't be a level. Weight in a distant band can pull a mark far out, and the centre too.", "Densities of states are of both spins, and are converged to about 5%, except beside narrow peaks and in dips. Those at the Fermi level are averaged over about 0.1 eV, so beside a steep edge they take in its tail.", "The rest of the states lies in shells that aren't named, such as most elements' outer s, or in no orbital, as between the atoms. Most metals' empty p shells aren't projected on, so their neighbours' counts and shares take in part of that weight.", "These states are calculated without spin–orbit coupling, which would split Hf 5d and Ta 5d."], "structure": {"cell": {"a": 4.566, "b": 6.462, "c": 13.703}, "sites": [["Hf", "2a", 0, 0, 0], ["Ta", "2d", 0.5, 0, 0.5], ["Ta", "4i", 0, 0, 0.3331], ["Ta", "4j", 0.5, 0, 0.1667], ["Mo", "4h", 0, 0.245, 0.5], ["Mo", "8l", 0, 0.2524, 0.1686]], "relaxed_in": "r²SCAN", "starting_structure": "a calculated one from the Alexandria database"}, "values": {"filled_shells": {"Hf 5d": {"electrons_per_atom": 3.0, "centre_eV": -1.83, "lower_mark_eV": -3.9, "upper_mark_eV": -0.3}, "Ta 5d": {"electrons_per_atom": 3.9, "centre_eV": -1.99, "lower_mark_eV": -3.9, "upper_mark_eV": -0.5}, "Mo 4d": {"electrons_per_atom": 5.3, "centre_eV": -1.88, "lower_mark_eV": -3.8, "upper_mark_eV": -0.4}}, "states_at_the_fermi_level_per_eV_per_atom": 0.84, "mean_states_per_eV_per_atom_in_ranges_from_the_fermi_level": {"−1.5 to 0 eV": 1.33, "−0.3 to 0 eV": 1.1, "0 to 0.3 eV": 0.62, "0 to 1.5 eV": 0.44}, "shares_at_the_fermi_level_percent": {"Mo 4d": 55, "Ta 5d": 23, "Hf 5d": 8, "the rest": 15}, "states_at_the_fermi_level_per_eV_per_atom_of_its_element": {"Hf 5d": 0.75, "Ta 5d": 0.46, "Mo 4d": 0.92}}, "ground_state": {"method": "r²SCAN", "program": "our DFT code", "energy_above_hull_meV_per_atom": 36, "magnetic_order": "none"}, "notes_on_the_results": {"notes": ["Within 1.5 eV of the Fermi level the density of states, per eV and atom and averaged over about 0.1 eV, is highest (1.76) at −0.60 eV. It stays above half of that from −2.23 to −0.03 eV, which reaches beyond those 1.5 eV. Within 1.5 eV of the Fermi level it is lowest (0.20) at +1.45 eV."]}, "run_times": {"this_property": ["Our DFT code, r²SCAN single point with density of states (12 atoms, 8×8×8 k-mesh, 15×15×15 k-mesh for the density of states): 59 s on 16 vCPUs (AMD EPYC)."]}}